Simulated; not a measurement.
{"formula": "SrBi2O6", "space_group": "P-31m", "property": "band gap", "method": {"name": "HSE06, without phonons or spin–orbit coupling, but for the values that name the coupling", "program": "dft", "known_error": "In our tests on 150 semiconductors to which it gave 1 to 4 eV, HSE06 missed the measured gap by 0.3 eV on average, and was up to about 1 eV too narrow in ionic ones."}, "notes": ["HSE06's band edges were sought on its k-mesh, at points where the ground state's bands lie at or near their edges, and where its own levels pointed to a narrower gap. So a place that symmetry doesn't fix is usually taken from those bands, and is only rough.", "The change that spin–orbit coupling makes to the gap is from HSE06 made self-consistent with it.", "Coordinates of k are in the reciprocal axes of the conventional cell."], "caution": "The crystal's structure or ground state is in some doubt; see the notes after the results.", "structure": {"cell": {"a": 5.571, "c": 5.368}, "sites": [["Sr", "1a", 0, 0, 0], ["Bi", "2d", "1/3", "2/3", 0.5], ["O", "6k", 0.3707, 0, 0.283]], "relaxed_in": "r²SCAN", "starting_structure": "a measured one from the Crystallography Open Database"}, "values": {"band_gap_eV": 2.77, "gap_type": "indirect", "valence_top_at": "near k = (0.33, 0.33, 0.24)", "conduction_bottom_at": "Γ", "least_direct_gap_eV": 2.91, "least_direct_gap_at": "Γ", "band_gap_with_spin_orbit_eV": 2.81, "least_direct_gap_with_spin_orbit_eV": 2.94}, "measured": ["Measured: optical gap 1.93 eV (diffuse reflectance).", "Measured: optical gap 2.0 eV (diffuse reflectance)."], "ground_state": {"method": "r²SCAN", "program": "dft", "energy_above_hull_meV_per_atom": 21, "band_gap_eV": 1.77, "band_gap_with_spin_orbit_eV": 1.81, "magnetic_order": "none"}, "notes_on_the_results": {"notes": ["The remaining notes are on the crystal's structure and ground state.", "Learned potentials relaxed some other structures of this formula and put them higher, and DFT didn't calculate them, so one may still be lower."]}, "run_times": {"this_property": ["HSE06 single point with band energies, 2 runs (9 atoms, bands at 1 k-point): 8 s (3×3×3 k-mesh) and 17 s (80 k-points) on 16 vCPUs (AMD EPYC).", "HSE06+SOC single point with band energies (9 atoms, 3×3×3 k-mesh, bands at 1 k-point): 35 s on 16 vCPUs (AMD EPYC).", "Together these used 16 vCPU-minutes."]}}